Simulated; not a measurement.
{"fragment": "SiBrCl3", "formula": "SiBrCl3", "face": "Mo₅Si₃(110)", "about": "Part of a network of reactions for the thermal atomic layer deposition of Mo5Si3 on itself. The slab was cut from the crystal at rev-vdW-DF2's lattice (a = 9.661, c = 4.905 Å), and is 6.8 Å thick, with its lowest 39% of atoms held and Si outermost. In rev-vdW-DF2 it had the lowest surface energy of 18 endings of 3 low-index faces that aren't polar, each in its smallest cell, at chemical potentials midway between those of the film's equilibria with its two neighbouring solids. In rev-vdW-DF2's tests of this slab with Cl, CO and an adatom, a finer k-mesh than the energies' moved an energy of adsorption by up to 0.01 eV (0.7%), a wider cell (where the site was the same) by 0.010 eV (0.5%), and more held layers by 0.11 eV (5.8%), where the percentages are of those energies' mean size.", "method": "Plane-wave PAW DFT. rev-vdW-DF2 made the structures and vibrations, from starts that learned potentials proposed, and r²SCAN+rVV10, optB88-vdW and RPBE are single points on those structures. optB88-vdW is close kin to rev-vdW-DF2, so their agreement shows little, and RPBE has no dispersion, so it binds large fragments too weakly. A star marks what is adsorbed. Each fragment is alone in its cell on a clean face, where a film that grows is crowded and rough. Energies are electronic, with no zero-point energy unless they say so. The slab is Mo30Si24, with its lowest 21 atoms held, in a cell of 1.01 nm² by 25 Å, with a dipole correction. Its k-mesh is 2×2 shifted for structures and 3×3 for energies, which are extrapolated from a Gaussian smearing of 0.2 eV. Each energy had a search for lower electronic states. rev-vdW-DF2's also tested for a magnet, and the other methods have spin only where it found one. Free molecules and solids were relaxed in rev-vdW-DF2 too, in cells and meshes of their own, and each method has one cutoff for them and the slab. Atoms count as bonded within 1.22 times the sum of their covalent radii plus 0.1 Å, and hollows of different stacking aren't told apart. Wavenumbers are with the slab held still, so by the reduced mass the stretch of a bond to one of its atoms is too low, by up to about half where that atom is much the lighter.", "search": "The learned potential PET-MAD relaxed 112 starts, which were made by bringing the free molecule down onto the face, so a form that lies behind a barrier isn't among them. It then tried 96 changes to the lowest. Another learned potential relaxed 144 more starts. DFT relaxed 5 of the proposed structures.", "known_errors": ["Against 9 binding energies of H, O and small molecules on Ru, Rh and Ir, derived from measurements, the mean absolute error was 0.33 eV (29% of the mean size) in rev-vdW-DF2, 0.49 (43%) in r²SCAN+rVV10, 0.33 (29%) in optB88-vdW and 0.29 (25%) in RPBE. In rev-vdW-DF2, all of them were too strong. RPBE's error is mostly that of NH₃ and two alkanes, which it binds too weakly or not at all. In rev-vdW-DF2, 7 differences between them of over 0.2 eV (0.61 on average) were 25% off, and 100% had the right sign. So rev-vdW-DF2 missed our pass mark (0.2 eV and 25%, with differences under 50% off and 85% right in sign). Trends between faces are barely tested. No measured case had a halogen, a precursor or a large ligand, or was on Mo or a compound.", "A random 75 early fragments were searched again, about three times as hard and from another seed. In rev-vdW-DF2 that found a state over 0.1 eV lower (3% of a mean formation energy) in 6 of them, by at most 0.8 eV. The larger ones among them had had about 50 to 65 starts on PET-MAD, where later ones have 112."], "adsorption_energy_eV": {"reaction": "SiBrCl3(g) → SiBrCl3*", "rev-vdW-DF2": -0.44, "r²SCAN+rVV10": -0.47, "optB88-vdW": -0.55, "RPBE": 0.25, "range": "0.80 eV, 187% of their mean size (0.11 eV without RPBE)", "signs": "differ, but only by RPBE's"}, "formation_energy_eV": {"reaction": "3 HCl(g) + SiH4(g) + HBr(g) → SiBrCl3* + 4 H2(g)", "rev-vdW-DF2": -3.54, "r²SCAN+rVV10": -3.73, "optB88-vdW": -3.76, "RPBE": -2.46, "range": "1.30 eV, 39% of their mean size (0.22 eV without RPBE)", "signs": "agree"}, "desorption": {"about": "Whole, by detailed balance with an ideal gas, assuming that every collision sticks with no barrier, on 15 sites a nm². It may react sooner. The adsorbate's atoms vibrate harmonically on a rigid slab, with imaginary modes and those under 50 cm⁻¹ raised to that, which understates the entropy of what is loosely bound.", "°C": [200, 300, 400], "rev-vdW-DF2_zero_point_change_on_adsorbing_eV": 0.02, "free_energy_of_adsorption_at_10_Pa_eV": {"rev-vdW-DF2": [0.82, 1.07, 1.32], "r²SCAN+rVV10": [0.79, 1.04, 1.28], "optB88-vdW": [0.71, 0.95, 1.2]}, "log10_rate_constant_per_s": {"rev-vdW-DF2": [12.5, 13.1, 13.5], "r²SCAN+rVV10": [12.2, 12.8, 13.3], "optB88-vdW": [11.3, 12.1, 12.6], "range": [1.2, 1.0, 0.9]}, "unbound_at_this_structure_or_too_weakly_bound_for_a_rate_in": ["RPBE"]}, "in_rev-vdW-DF2": {"bonded": "no bond to the slab", "bonds_to_the_slab_Å": "none, and the nearest contact is 3.79 Å", "own_bonds_Å": {"Cl1–Si2": 2.04, "Si2–Cl3": 2.04, "Si2–Cl4": 2.04, "Si2–Br5": 2.21}, "bader_charge_e": -0.05, "bader_charges_e": {"Cl1": -0.73, "Si2": 2.77, "Cl3": -0.71, "Cl4": -0.73, "Br5": -0.65}, "work_function_eV": {"clean": 4.92, "with_it": 4.79}, "largest_move_of_a_slab_atom_Å": 0.01, "wavenumbers_cm-1": "9 11 13 19 26 33 120 122 176 189 191 342 512 573 587", "structure_Å": "Cl1 0.00 0.00 3.44; Si2 -1.79 -0.95 3.69; Cl3 -2.18 -1.14 5.68; Cl4 -1.69 -2.79 2.83; Br5 -3.39 0.23 2.72"}, "run_times": ["a search for a fragment's poses with the learned potential PET-MAD (59 atoms): 335 s on 16 vCPUs (AMD EPYC).", "relaxations with a learned potential, and not DFT (59 atoms): 16 s on one shared H100.", "rev-vdW-DF2 relaxation of a slab, 6 runs (54 to 59 atoms): 20 to 205 s each on 16 vCPUs (AMD EPYC).", "rev-vdW-DF2 single point on a slab, with a search for lower electronic states, 3 runs (54 to 59 atoms): 17 to 194 s each on 16 vCPUs (AMD EPYC, Intel Xeon).", "r²SCAN+rVV10 single point on a slab, with a search for lower electronic states, 2 runs (54 to 59 atoms): 51 to 102 s each on 16 vCPUs (AMD EPYC).", "optB88-vdW single point on a slab, with a search for lower electronic states, 2 runs (54 to 59 atoms): 41 to 61 s each on 16 vCPUs (Intel Xeon).", "RPBE single point on a slab, with a search for lower electronic states, 2 runs (54 to 59 atoms): 26 to 41 s each on 16 vCPUs (Intel Xeon).", "rev-vdW-DF2 force constants of an adsorbate by finite differences in the DFT code (59 atoms): 332 s on 16 vCPUs (AMD EPYC)."]}